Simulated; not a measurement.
{"formula": "La4BCl4", "space_group": "C2/m", "property": "optical response and colour of a metal", "method": {"name": "r²SCAN+rVV10", "program": "dft", "known_error": "In our tests on 21 metals, its reflectance near 633 nm missed the measured one by 4 percentage points in the median, but by 19 to 28 in copper, TiN and AuAl₂, and in an earlier test by 38 in VN."}, "notes": ["The spectrum is that of independent particles, without local fields or spin–orbit coupling. The free electrons' damping isn't calculated, but taken as 0.1 eV. The transitions between bands are smeared by 0.1 eV, and their lifetimes, which would smooth peaks and dips, are left out.", "A reflectance is a flat surface's at normal incidence, and the colour is that of its mirror reflection in daylight. They and ε are means over polarisations. The film is free-standing and has that mean ε, and the sunlight is AM1.5G. The sphere is far smaller than the wavelength, and a value for a range is a mean over photon energy.", "r²SCAN+rVV10 misplaces the f levels of La, so the transitions from or to them are unreliable.", "The lowest plasmon is taken as the first energy at which ε₁ rises through zero with an ε₂ under 2, or under 5 if that zero is sharp. The strongest peak of energy loss can lie far higher. Over 8 eV ε₁ often grazes zero, so the plasmon can be many eV wide, and another zero could have counted. Its energy hasn't been tested against measurement."], "structure": {"cell": {"a": 13.286, "b": 4.1, "c": 10.333, "beta": 120.82}, "sites": [["La", "4i", 0.1857, 0, 0.2782], ["La", "4i", 0.4025, 0, 0.0778], ["B", "2a", 0, 0, 0], ["Cl", "4i", 0.1794, 0, 0.77], ["Cl", "4i", 0.4035, 0, 0.6005]], "relaxed_in": "r²SCAN+rVV10", "starting_structure": "a calculated one from the Alexandria database"}, "values": {"unscreened_plasma_energy_of_free_electrons_eV": 2.27, "least_unscreened_plasma_energy_over_polarisations_eV": 1.44, "polarisation_of_plasmon_and_onset": "in the direction in which the crystal conducts best", "lowest_plasmon_eV": 11.24, "interband_onset_eV": null, "reflectance_percent": {"450 nm": 25, "550 nm": 30, "633 nm": 29, "650 nm": 29}, "permittivity_at_633_nm": {"ε1": 1.2, "ε2": 5.7}, "interband_ε2": {"0.5 eV": 25, "0.75 eV": 16, "1 eV": 16, "1.25 eV": 11, "1.5 eV": 9.0, "2 eV": 5.6, "3 eV": 4.5, "5 eV": 2.8}, "colour_CIELAB": {"L*": 60, "a*": -1, "b*": 7, "C*": 7}, "sunlight_absorbed_by_an_opaque_piece_percent": 61, "daylight_through_a_10_nm_film_percent": 59, "width_of_hyperbolic_range_eV": 0.09, "absorption_of_a_small_sphere_in_water_um2_per_um3": {"400 to 700 nm": 26, "700 to 1350 nm": 14}, "mean_interband_ε2_from_800_to_2500_nm": 14}, "ground_state": {"method": "r²SCAN+rVV10", "program": "dft", "energy_above_hull_meV_per_atom": 8, "magnetic_order": "none"}, "notes_on_the_results": {"notes": ["The free electrons' plasma energy is 2.27 eV (3.1 along a, 1.9 along b and 1.4 perpendicular to the ab plane). The plasmon is given for light polarised in the direction in which the crystal conducts best. That polarisation's ε₁ first rises through zero at 0.69 eV, but with an ε₂ of 10 that is too damped to count as a plasmon. The lowest zero that is sharp, or has little loss, is the plasmon at 11.24 eV.", "For light polarised in the direction in which the crystal conducts best, the ε₂ of the transitions between bands is already over 1 at 0.3 eV, the lowest energy that is looked at, so no onset is given. A clear window, in which it stays under 1 just above the plasmon, is looked for only where the plasmon lies under 5 eV.", "At 633 nm, depending on the polarisation, the reflectance runs from 25 to 31%, a contrast of 7 points by the unrounded values.", "Between 0.5 and 5 eV, a small sphere of it in water absorbs with its most prominent peak at 3.84 eV, where its cross-section for each volume is 40 μm² per μm³ and ε is 0.80 + 3.9i for the polarisation that absorbs most. The sphere's plasmon needs ε₁ near −3.5 and a small ε₂.", "From 0.52 eV to 0.61 eV the crystal is hyperbolic: ε₁ is negative for one polarisation and positive for another, and in both larger in size than ε₂. The loss matters least at 0.61 eV, where ε is −9.2 + 8.3i along a and 8.7 + 7.9i perpendicular to the ab plane. Its lower end is set by the positive ε₁, and just beyond it ε is 7.7 + 8.0i perpendicular to the ab plane. Its upper end is set by the negative ε₁, and just beyond it ε is −7.9 + 8.4i along a."]}, "run_times": {"this_property": ["r²SCAN+rVV10 single point with independent-particle optics (9 atoms, 288 k-points, 153 bands, k·p interpolation between the k-points): 32 s on 16 vCPUs (AMD EPYC)."]}}